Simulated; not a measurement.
{"formula": "CoGa3", "space_group": "P4_2/mnm", "property": "surface energy and work function", "of": {"face": "(0 0 1)", "terminations": ["Ga, with Ga at 0.10 Å beneath it as cut", "CoGa, with Ga at 1.55 Å beneath it as cut"]}, "method": {"name": "r²SCAN on a slab", "program": "dft", "known_error": "In our r²SCAN tests, work functions were 0.2 eV too low on average and up to 0.7 (37 faces of 16 crystals), and five elements' mean surface energies within 21% of measurement; compounds' are untested."}, "notes": ["The slab has no spin, so any moment that Co would take up at the face is left out.", "The surface stress is rough: in our test on one face of a metal, it went from 0.8 to 1.9 N/m with the mesh and the thickness.", "The cut breaks 21.0 Ga–Ga (2.81 to 2.87 Å) and 15.7 Co–Ga (2.35 to 2.46 Å) bonds per nm², for the two new faces together.", "The slab's two sides differ, so its energy and stress are their means, and any pair of numbers is in the order of the terminations.", "The slab is bare and stoichiometric. A learned potential (PET-OMat) chose its cut and starting positions, from which r²SCAN relaxed it, with its middle held. A reconstruction may have been missed, and no other thickness was tried."], "values": {"mean_surface_energy_J_per_m2": 1.35, "work_function_eV": [4.12, 4.58], "mean_tensile_surface_stress_averaged_over_directions_N_per_m": 0.5, "outer_atoms_move_out_from_slab_middle_A": [{"Ga": -0.29}, {"Co": -0.17, "Ga": 0.2}]}, "structure": {"cell": {"a": 6.179, "c": 6.404}, "sites": [["Co", "4f", 0.1561, 0.1561, 0], ["Ga", "4c", 0, 0.5, 0], ["Ga", "8j", 0.3481, 0.3481, 0.2578]], "relaxed_in": "r²SCAN", "starting_structure": "a measured one from the Crystallography Open Database", "slab": {"atoms": 64, "thickness_A": 12.8, "surface_cell": {"a": 8.74, "b": 8.74, "gamma": 90.0}}}, "ground_state": {"method": "r²SCAN", "program": "dft", "energy_above_hull_meV_per_atom": 0, "magnetic_order": "none"}, "notes_on_the_results": {"notes": ["Relaxing forms new Ga–Ga bonds of 2.54 Å in place of severed ones, and doubles the face's cell.", "Another cut of this face gives 1.18 J/m², as the mean of its two sides."]}, "run_times": {"this_property": ["The learned potential PET-OMat, first guess at the structure, which DFT may not use (16 atoms): 8 s on 4 vCPUs (Intel Xeon).", "The learned potential PET-OMat, screening and relaxations of candidate slabs, 3 runs (at most 112 atoms): from 71 s (1 face) to 6.8 min (13 faces) on 16 vCPUs, summing to 9.9 min.", "r²SCAN relaxation in a fixed cell, 6 runs (cell with vacuum): from 54 s (32 atoms, 36 k-points, 6 steps) to 3.1 min (64 atoms, 25 k-points, 6 steps) on 16 vCPUs, summing to 12 min.", "r²SCAN single point, 12 runs: from 17 s (16 atoms, 891 k-points) to 3.0 min (64 atoms, 49 k-points, cell with vacuum) on 16 vCPUs, summing to 17 min.", "Together these used 10 vCPU-hours.", "These runs were for 6 cuts of its faces together."]}}